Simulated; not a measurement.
{"formula": "Y8CTe3Se3", "space_group": "R-3m", "property": "electric field gradients and quadrupole couplings", "method": {"name": "r²SCAN+rVV10", "program": "dft", "known_error": "In our tests on 74 crystals, 83 quadrupole couplings of various elements lay typically 10% from the measured ones, and within 25% four times in five, though small ones can be far off."}, "notes": ["The gradients are for atoms at rest. Vzz is the tensor's principal value of largest size. A site's number counts its element's sites in the structure's order.", "Spin–orbit coupling is left out, which can move the gradients at and beside Te. In our tests it moved some heavy elements' by next to nothing, and Bi's in Bi₂Se₃ by over half."], "caution": "Some of these results are doubtful; see the notes after them.", "values": {"sites": {"Y1": {"Vzz_1e21_V_per_m2": 1.01, "asymmetry": 0.0}, "Y2": {"Vzz_1e21_V_per_m2": -2.65, "asymmetry": 0.19}, "C": {"Vzz_1e21_V_per_m2": 0.01}, "Te": {"Vzz_1e21_V_per_m2": 5.54, "asymmetry": 0.0}, "Se": {"Vzz_1e21_V_per_m2": 2.03, "asymmetry": 0.58}}}, "structure": {"cell": {"a": 8.173, "c": 20.948}, "sites": [["Y", "6c", 0, 0, 0.2616], ["Y", "18h", 0.1469, 0.8531, 0.0662], ["C", "3a", 0, 0, 0], ["Te", "9d", 0.5, 0, 0.5], ["Se", "9e", 0.5, 0, 0]], "relaxed_in": "r²SCAN+rVV10", "starting_structure": "a calculated one from the Alexandria database"}, "ground_state": {"method": "r²SCAN+rVV10", "program": "dft", "energy_above_hull_meV_per_atom": 78, "magnetic_order": "none"}, "notes_on_the_results": {"notes": ["At C, a coarser mesh of k-points changes the gradient by 154%.", "By Löwdin's projections, C's p orbital along the axis of Vzz holds 1.16 electrons, and the two across it 1.15 each on average. These counts move charge from anions to cations, so they compare only between sites with like neighbours, and to about 0.03 electron. In our tests an imbalance of under 0.2 electron followed the gradient poorly.", "At Y1, Y2, Te and Se, a coarser mesh of k-points may change the gradient by up to a quarter, or by 0.04 × 10²¹ V/m² where it is small.", "At C the asymmetry comes out as 0.00, with Vzz along c. Only Vzz is given as a value, and it shows only that the gradient is near zero, since in a metal so small a one may be mostly the k-mesh's noise."]}, "run_times": {"this_property": ["r²SCAN+rVV10 single point with electric field gradients, 2 runs (15 atoms): 21 s (6×6×6 k-mesh) and 23 s (8×8×8 k-mesh) on 16 vCPUs (Intel Xeon).", "r²SCAN+rVV10 single point (15 atoms, 6×6×6 k-mesh, spin-polarised): 2.5 min on 16 vCPUs (Intel Xeon).", "Together these used 52 vCPU-minutes."]}}